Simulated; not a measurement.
{"formula": "Sc2MgRh4In", "space_group": "P4/mmm", "property": "electron–phonon coupling and superconductivity", "method": {"name": "Harmonic phonons and their coupling to the electrons by linear response in r²SCAN, without spin–orbit coupling, and then the isotropic Eliashberg equations, with an assumed μ* of 0.13, the conventional value (arXiv:cond-mat/9604124), which we take at the phonons' root mean square energy", "program": "dft", "known_error": "In our tests on 39 superconductors it gave 0.3 to 5.5 times the measured transition temperature, and typically 1.3 times, on 20 its λ was typically 1.5 times the value inferred from experiment, and a few metals that hardly superconduct, or don't, got transitions of up to 12 K."}, "notes": ["The mesh of phonons stands for a supercell 13 Å wide. The electrons' smearing of 0.4 eV, with which the phonons were calculated, can hide a weak charge-density wave. For the sums over the Fermi surface, the phonons and their coupling were interpolated onto a much denser mesh.", "A transition temperature of zero means that none was found down to 0.1 K."], "caution": "Some of these results are doubtful; see the notes after them.", "values": {"electron_phonon_coupling_lambda": 0.12, "lambda_by_the_element_that_moves": {"Sc": 0.03, "Mg": 0.01, "Rh": 0.07, "In": 0.02}, "three_lowest_branches_share_of_lambda_percent": 21, "most_strongly_coupled_share_of_the_zone_that_gives_half_of_lambda_percent": 42, "superconducting_temperature_K": 0.0, "superconducting_temperature_at_other_mu_star_K": {"0.10": 0, "0.16": 0}, "superconducting_temperature_anisotropic_K": 0.0, "sommerfeld_coefficient_with_phonon_enhancement_mJ_per_K2_per_mol_of_formula_units": 6.8, "states_of_both_spins_at_fermi_level_per_eV_per_atom": 0.32, "plasma_energy_eV": 4.3, "root_mean_square_fermi_speed_1e6_m_per_s": 0.6, "coupling_weighted_logarithmic_mean_phonon_energy_meV": 18, "coupling_weighted_root_mean_square_phonon_energy_meV": 21, "lambda_times_mean_square_phonon_energy_meV2": 55, "phonon_energy_below_which_half_of_lambda_lies_meV": 17, "highest_phonon_energy_meV": 40}, "structure": {"cell": {"a": 4.487, "c": 6.353}, "sites": [["Sc", "1a", 0, 0, 0], ["Sc", "1d", 0.5, 0.5, 0.5], ["Mg", "1b", 0, 0, 0.5], ["Rh", "4i", 0, 0.5, 0.2536], ["In", "1c", 0.5, 0.5, 0]], "relaxed_in": "r²SCAN", "starting_structure": "a calculated one from the Open Quantum Materials Database"}, "ground_state": {"method": "r²SCAN", "program": "dft", "energy_above_hull_meV_per_atom": 0, "magnetic_order": "none"}, "notes_on_the_results": {"notes": ["The density of states is averaged over much less than 0.1 eV, and a mean over that range differs from it.", "With an eighth of the points on the mesh for the Fermi surface, λ comes out within 1%. The full mesh's density of states is within 3% of the converged one. The phonons' own mesh wasn't refined. At q = (0.5, 0, 0), q = (0.5, 0, 0.5), q = (0.5, 0.5, 0) and q = (0.5, 0.5, 0.5) in the reciprocal axes of the cell that is given, where a distortion would double the primitive cell, the phonons are merely interpolated, so an instability there could be missed."]}, "run_times": {"this_property": ["r²SCAN single point, 2 runs (8 atoms): 10 s (72 k-points) and 21 s (720 k-points) on 4 vCPUs (Intel Xeon).", "r²SCAN relaxation (8 atoms, 294 k-points, 4 steps): 20 s on 4 vCPUs (Intel Xeon).", "r²SCAN DFPT electron–phonon coupling with its ground state, Boltzmann resistivity and Eliashberg equations (8 atoms, 486 k-points, 18-point q-mesh, 9,216-point fine k- and q-mesh): 7.5 min on 60 vCPUs (Intel Xeon).", "Together these used 7.5 vCPU-hours."]}}